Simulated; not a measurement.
{"formula": "Y3Ir2Pd", "space_group": "Cmmm", "property": "orbital make-up of the electronic states", "method": {"name": "r²SCAN, with Löwdin's projections of the states", "program": "our DFT code", "known_error": "In our tests on 61 crystals, our DFT code and VASP agreed within 0.05 eV on a centre and 1 point on a share nine times in ten, but another choice of orbitals often changes a share by 10 to 60% of itself, and typically moves a centre by 0.1 eV, or by 0.3 for an early metal's d and 0.7 for a metal's p."}, "notes": ["Our DFT code projects the states on free atoms' orbitals, made orthogonal by Löwdin's method, and our own script averages over energy, so counts and shares are approximate.", "A shell's centre is the mean energy of the middle 80% of its filled states, over all its element's atoms, and its marks are the means around their 10% and 90% points. Its count includes its share of the bonds, so a formally empty shell has one too.", "Energies are from the Fermi level, and states are counted down to −12 eV, or −17 for Y 4d. A shell may have gaps between its marks, so its centre is a mean and needn't be a level. Weight in a distant band can pull a mark far out, and the centre too.", "Densities of states are of both spins, and are converged to about 5%, except beside narrow peaks and in dips. Those at the Fermi level are averaged over about 0.1 eV, so beside a steep edge they take in its tail.", "The rest of the states lies in shells that aren't named, such as most elements' outer s, or in no orbital, as between the atoms. Most metals' empty p shells aren't projected on, so their neighbours' counts and shares take in part of that weight.", "The d shell of Y is wide enough to take in part of the neighbours' states, so its weight in the filled states and at the Fermi level can be too high.", "These states are calculated without spin–orbit coupling, which would split Ir 5d."], "values": {"filled_shells": {"Y 4d": {"electrons_per_atom": 2.1, "centre_eV": -2.8, "lower_mark_eV": -4.4, "upper_mark_eV": -0.7}, "Ir 5d": {"electrons_per_atom": 8.1, "centre_eV": -2.56, "lower_mark_eV": -3.8, "upper_mark_eV": -1.5}, "Pd 4d": {"electrons_per_atom": 9.3, "centre_eV": -3.41, "lower_mark_eV": -4.2, "upper_mark_eV": -2.2}}, "states_at_the_fermi_level_per_eV_per_atom": 0.38, "mean_states_per_eV_per_atom_in_ranges_from_the_fermi_level": {"−1.5 to 0 eV": 0.43, "−0.3 to 0 eV": 0.36, "0 to 0.3 eV": 0.42, "0 to 1.5 eV": 0.6}, "shares_at_the_fermi_level_percent": {"Y 4d": 43, "Ir 5d": 26, "Pd 4d": 7, "the rest": 23}, "states_at_the_fermi_level_per_eV_per_atom_of_its_element": {"Y 4d": 0.33, "Ir 5d": 0.29, "Pd 4d": 0.17}}, "structure": {"cell": {"a": 4.926, "b": 14.773, "c": 3.357}, "sites": [["Y", "2a", 0, 0, 0], ["Y", "4i", 0, 0.3296, 0], ["Ir", "4j", 0, 0.1648, 0.5], ["Pd", "2c", 0.5, 0, 0.5]], "relaxed_in": "r²SCAN", "starting_structure": "a calculated one from the Alexandria database"}, "ground_state": {"method": "r²SCAN", "program": "our DFT code", "energy_above_hull_meV_per_atom": 7, "magnetic_order": "none"}, "notes_on_the_results": {"notes": ["Within 1.5 eV of the Fermi level the density of states, per eV and atom and averaged over about 0.1 eV, is highest (0.77) at the upper end of that range. Within 1.5 eV of the Fermi level it is lowest (0.36) at −0.20 eV."]}, "run_times": {"this_property": ["Our DFT code, r²SCAN single point with density of states (6 atoms, 704 k-points, 3,920-point k-mesh for the density of states): 22 s on 16 vCPUs (AMD EPYC)."]}}